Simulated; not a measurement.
{"material": "amorphous In₇₂Sn₂₈ oxide", "nominal_atomic_percent": {"In": 27.27, "O": 62.12, "Sn": 10.61}, "how_its_cells_were_made": "The learned potential PET-MAD-S 1.6 cooled 6 melts of about 102 atoms (starting temperature 3400 to 4100 K) at 75 to 250 K/ps, with its pressure corrected to DFT's, to 45% of their starting temperature, and then to 300 K in a few ps. VASP, in r²SCAN+rVV10 without spin, then relaxed each glass's atoms and volume at 0 K. Springs kept the hot anions from pairing. So fast a quench leaves more disorder than a real glass has, and the composition may really crystallise or unmix.", "cell": "Number 2 of 6. One cell's values scatter about the glass's.", "atoms_in_the_cell": {"In": 28, "O": 64, "Sn": 11}, "structure": {"method": "A learned potential's quench, last relaxed in r²SCAN+rVV10 by our DFT code.", "cubic_cell_side_angstrom": 11.015, "positions_angstrom": {"In": [[4.28, 9.17, 3.24], [8.63, 8.35, 7.3], [6.86, 8.23, 4.43], [0.81, 3.21, 3.67], [8.84, 8.83, 10.52], [0.36, 6.32, 0.75], [6.0, 4.69, 0.24], [7.34, 2.88, 3.6], [5.61, 7.08, 8.66], [5.95, 8.16, 0.73], [9.58, 5.78, 4.27], [3.89, 0.87, 1.56], [9.8, 8.68, 2.71], [0.47, 5.69, 6.85], [4.07, 2.08, 4.4], [6.59, 0.11, 5.84], [9.95, 0.24, 8.8], [9.1, 2.88, 6.81], [1.6, 1.49, 6.82], [2.81, 0.99, 9.63], [1.51, 10.37, 3.85], [8.58, 5.48, 9.16], [3.97, 9.91, 6.71], [6.9, 0.04, 2.02], [5.35, 5.43, 3.25], [0.66, 8.74, 6.62], [0.01, 3.22, 9.72], [9.05, 3.75, 1.19]], "O": [[9.84, 3.97, 3.07], [8.93, 10.62, 2.99], [8.07, 1.5, 5.1], [6.22, 6.35, 4.95], [10.18, 9.84, 7.38], [10.11, 5.01, 10.78], [8.42, 7.33, 3.45], [10.47, 1.38, 6.33], [7.71, 9.21, 1.16], [10.97, 1.22, 3.59], [10.83, 9.5, 4.66], [7.47, 3.87, 7.79], [4.94, 5.42, 7.2], [3.47, 5.7, 4.25], [10.21, 10.7, 10.85], [8.31, 1.77, 1.82], [4.43, 8.37, 5.23], [10.8, 2.45, 0.72], [0.38, 10.16, 2.05], [5.61, 1.69, 2.79], [5.67, 3.69, 4.77], [6.78, 1.1, 7.77], [8.21, 9.67, 5.6], [2.47, 5.2, 7.16], [7.07, 4.48, 2.18], [8.11, 9.96, 8.97], [9.25, 7.41, 9.12], [0.8, 1.38, 8.85], [6.75, 6.48, 10.49], [0.87, 7.24, 8.19], [10.3, 4.33, 7.97], [2.28, 0.08, 0.44], [6.07, 9.46, 7.21], [5.33, 3.74, 9.47], [1.68, 9.54, 9.32], [2.32, 8.42, 3.05], [7.79, 3.84, 10.5], [9.95, 7.01, 6.11], [5.48, 7.47, 2.58], [4.64, 0.73, 5.84], [10.42, 8.17, 0.65], [7.33, 6.56, 7.52], [1.92, 4.22, 10.16], [4.15, 10.85, 8.63], [5.48, 8.78, 9.86], [9.1, 2.12, 8.94], [1.95, 7.65, 0.2], [3.07, 2.47, 8.07], [1.78, 7.32, 5.56], [8.37, 4.31, 5.31], [6.45, 0.9, 10.48], [6.19, 10.1, 3.88], [3.33, 0.1, 3.45], [2.16, 2.5, 5.16], [5.03, 10.09, 1.4], [0.6, 5.04, 4.77], [3.71, 7.95, 7.69], [1.96, 10.45, 6.17], [10.94, 6.89, 2.87], [3.85, 6.14, 9.62], [2.63, 2.66, 2.59], [3.73, 2.31, 0.07], [4.37, 4.92, 1.43], [1.58, 5.14, 2.0]], "Sn": [[2.46, 7.65, 9.26], [6.66, 4.94, 6.26], [3.53, 4.32, 8.63], [10.16, 0.79, 1.69], [3.65, 6.62, 6.07], [9.61, 0.1, 4.94], [1.74, 6.55, 3.64], [6.11, 10.53, 8.99], [1.03, 9.55, 0.22], [6.98, 2.43, 9.24], [2.77, 3.84, 0.98]]}}, "density": {"method": "The volume that VASP's r²SCAN+rVV10 gave after the learned potential's quench.", "known_error": "It was 4% from the measured density (root mean square) in 45 oxide glasses and dense films.", "g_per_cm3": 6.89}, "thermal_conductivity": {"method": "Calculated by the harmonic theory of Allen and Feldman, in r²SCAN+rVV10 without spin, by our plane-wave PAW DFT code. That relaxed the cell's atoms again at its volume, to 0.003 eV/Å, and found its force constants by perturbation theory, at 500 eV and Γ. They were interpolated to 4×4×4 wavevectors, with the long-ranged forces of the Born charges. A mode's diffusivity sums its couplings to the others by the heat flux, and we gave that sum's delta function a Gaussian's standard deviation of 0.99 meV, which is four spacings of the lower half of the modes. The modes have Bose–Einstein statistics, and the structure is frozen at every temperature. Anharmonicity, the long free paths of sound waves, any electrons' heat and a film's interfaces are left out.", "known_error": "It usually reads low, and it failed its check on films. For about 55 bulk oxide glasses at room temperature, it gave a median 0.8 of the measured value, and 0.65 to 1.1 for eight in ten. About a quarter of those were measured as diffusivities, which we multiplied by our own heat capacities. For 19 oxide and nitride films the median was 0.8 too, but that range was 0.5 to 1.6, and it predicted the changes between one laboratory's films no better than assuming none. In–Zn and In–Ga–Zn oxides read 0.45 to 0.75, and no oxide of Hf or Zr could be checked. Other temperatures are nearly unchecked, and the cold values can be much lower still, as Si₃N₄'s was at 100 K.", "at_300_k_w_per_m_k": 0.804, "along_x_y_and_z_at_300_k_w_per_m_k": [0.817, 0.789, 0.806], "by_temperature_w_per_m_k": {"100 K": 0.432, "150 K": 0.58, "200 K": 0.684, "250 K": 0.755, "300 K": 0.804, "400 K": 0.863, "500 K": 0.894, "600 K": 0.913}}, "dielectric_response": {"method": "Perturbation theory in r²SCAN+rVV10 by our DFT code, on a shifted 2×2×2 mesh, with the ions' part from the harmonic modes at Γ. One soft mode can dominate that part in a cell.", "known_error": "These weren't themselves checked against measurements. In 356 oxide cells both constants were a median 2% above those of a method in VASP, whose static constant erred by about 25% against measured oxides. That one was 1.6 to 1.8 times too high for five of nine films with much La or Zr, and only 0.4 to 0.6 of the four highest measured constants, those of Nb₂O₅, SrTa₂O₆, LaLuO₃ and a bismuth borate.", "electronic_dielectric_constant": 4.49, "static_dielectric_constant": 15.7, "mean_born_charges_e": {"In": 3.32, "O": -2.15, "Sn": 4.04}}, "notes_on_the_results": {"remarks": ["1 of the 6 melts showed Bragg peaks at first, and ended amorphous only when cooled again, faster."]}, "run_times": ["r²SCAN+rVV10 relaxation, perturbation theory with a field and Allen–Feldman sums in our DFT code (103 atoms): 753 s on 16 vCPUs (AMD EPYC)."]}